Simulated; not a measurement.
{"material": "amorphous SiO₂/largely crystalline HfO₂ with an oxide layer of Mg", "family": "dipole layers between amorphous silica and largely crystalline hafnia", "design": {"dopant": "Mg", "codopant": null, "share": 50}, "added_cations_1e14_per_cm2": {"Mg": 7.26}, "method": "Learned potentials made this structure. NEP89 quenched the two films, and PET-MAD relaxed them, and then, with every mass set to 25 u, melted the middle of the stack at 5000 K, held it at 3200 K for 4.5 ps, cooled it to 1400 K in 9 ps and then to 100 K, and relaxed it. r²SCAN at 500 eV (PAW, Γ point, dipole correction) then relaxed it for up to 12 steps, towards 0.12 eV/Å. Atoms tagged 0 stayed where the potentials put them, and those tagged 2 moved as one body. A threshold shift is the vacuum step of a blank, which is the same stack with a layer of HfO₂, less this stack's.", "check_against_measurements": "This method missed its check: for six elements, differences between mean shifts were 0.32 V off, where 0.25 was allowed and predicting no change gives 0.44. That supports a large change's direction, and not its size. The other quantities are unchecked.", "limits": "There is no silicon channel, gate metal or fixed charge, and the layer was put at the interface by hand. The potentials have no explicit long-range electrostatics. PET-MAD's energies favour large dipoles more than r²SCAN's do, so it probably exaggerates differences between layers. The slab's free faces can set its gap.", "note": "This is one small glass. Its step scatters by about 0.8 V from glass to glass, so only the mean of many is a prediction. A state's shares are as the DFT code divides it among the atoms, and another division would give other shares.", "caution": "Some of these results are doubtful; see the notes after them.", "zero_of_the_shifts": "The blank only adds HfO₂ to HfO₂, which should shift nothing, yet its vacuum step lies 0.26 ± 0.05 V from that of the stack with no layer, for an unknown cause. So the zero of these shifts is unsure by about that much, and those from the blank were mostly more negative than the measured ones.", "threshold_shift_of_all_cells_V": {"mean": -0.404, "standard_error": 0.085, "cells": 128, "mean_from_the_stack_with_no_layer": -0.139}, "r2SCAN": {"vacuum_step_hafnia_less_silica_eV": -1.348, "slab_gap_eV": 3.96, "highest_filled_state_shares": {"Si": 0.04, "O": 0.94, "Hf": 0.01, "Mg": 0.01}, "lowest_empty_state_shares": {"Si": 0.0, "O": 0.4, "Hf": 0.6, "Mg": 0.0}, "threshold_shift_V": -0.346, "largest_force_left_eV_per_angstrom": 0.393, "dopants": {"Mg": {"effective_coordination_number": 4.26, "oxygen_bond_angstrom": 2.025, "share_of_its_oxygens_on_Si": 0.67, "share_of_its_oxygens_on_Hf": 0.5}}, "Si_O_Si_bridges": 40, "oxygens_on_one_Si": 16, "O_O_bonds": 0}, "structure_from_the_learned_potentials": {"cell_angstrom": [10.5, 10.5, 28.0], "elements": "Si O O O O O Si O O O O O Si Si O Si O O O Si O O O Si O Si Si Si O O Si Si O Si Si Si O O O Si Si O Si O O Si O O O O O Si O Si O O O O Si O Si O Si O O O O O O O O O O O O O O O Hf Hf O O O O O Hf Hf Hf Hf O O O O O O O Hf O Hf Hf O Hf O Hf Hf O O O O O Hf O O O O O O Hf O O O Hf O O Hf Hf O Hf O O Hf O Hf Hf O Hf O O O O O O Hf Hf O Mg O Mg Mg O Mg O O Mg Mg O O O Mg Mg", "tags": "1101111100111111100001001000011101100010000010000010101010100010111001111112221212212121112122112122222122211121121221121211111222122122111222111111111111111111", "positions_angstrom": [[9.636, 0.167, 11.325], [6.211, 5.856, 10.911], [5.498, 1.942, 7.759], [6.657, 8.906, 14.779], [9.802, 0.79, 12.789], [3.465, 7.47, 10.331], [2.568, 6.508, 9.476], [2.874, 1.924, 15.005], [8.62, 5.064, 6.659], [3.021, 6.167, 7.965], [9.499, 5.123, 14.609], [8.092, 4.428, 11.284], [6.592, 9.646, 10.81], [6.505, 4.398, 11.744], [3.099, 5.69, 12.686], [6.297, 4.134, 14.69], [8.152, 10.038, 11.006], [2.45, 4.68, 5.756], [6.457, 4.384, 7.988], [3.416, 8.642, 6.22], [3.221, 0.674, 7.399], [8.334, 5.979, 9.117], [1.993, 8.897, 7.016], [6.089, 3.212, 6.937], [8.989, 4.06, 16.909], [8.752, 9.887, 7.281], [2.376, 6.126, 6.451], [6.188, 8.374, 7.771], [5.011, 3.895, 5.933], [3.794, 1.753, 9.882], [1.917, 4.982, 11.78], [4.801, 1.765, 11.164], [9.232, 0.253, 5.982], [7.888, 5.958, 10.656], [9.106, 3.7, 15.27], [0.744, 7.982, 7.543], [3.233, 3.182, 7.752], [9.786, 8.64, 7.454], [1.065, 7.407, 9.099], [7.53, 5.58, 7.775], [8.826, 3.444, 6.56], [0.48, 1.343, 7.599], [0.002, 1.269, 6.04], [3.533, 9.895, 5.19], [2.416, 5.041, 10.196], [3.462, 3.5, 6.152], [7.404, 2.807, 6.089], [4.726, 8.61, 7.154], [8.807, 0.345, 8.601], [3.287, 2.171, 5.246], [2.128, 5.378, 15.364], [3.953, 1.818, 8.301], [0.112, 9.34, 11.489], [2.821, 0.724, 5.793], [3.945, 1.697, 12.506], [9.991, 2.781, 5.633], [5.649, 3.161, 11.236], [9.069, 2.975, 8.102], [5.418, 8.958, 13.747], [6.768, 6.92, 7.353], [9.789, 1.638, 8.66], [0.836, 6.633, 6.613], [3.352, 0.887, 13.805], [7.237, 9.408, 7.107], [5.805, 0.56, 10.828], [10.134, 1.406, 10.258], [1.201, 3.458, 17.494], [3.229, 7.18, 5.539], [1.272, 0.677, 5.279], [8.695, 7.026, 11.495], [6.464, 4.919, 13.242], [6.31, 8.75, 9.418], [8.861, 5.48, 19.114], [2.011, 8.833, 15.184], [8.968, 8.846, 19.183], [10.076, 5.411, 22.761], [2.019, 5.417, 22.8], [7.588, 3.669, 20.992], [2.518, 1.935, 17.043], [0.871, 0.162, 22.381], [8.706, 0.074, 17.174], [10.114, 3.661, 20.804], [2.021, 8.911, 22.8], [3.476, 0.114, 17.156], [4.821, 5.423, 22.742], [10.029, 0.073, 18.649], [3.452, 8.916, 21.266], [10.122, 3.814, 18.669], [2.421, 8.798, 17.13], [3.639, 7.126, 17.119], [4.823, 1.922, 22.744], [9.601, 9.541, 15.003], [10.113, 7.163, 20.804], [4.862, 7.168, 20.784], [1.87, 0.39, 13.349], [7.638, 3.16, 14.791], [8.704, 5.419, 21.288], [0.54, 5.803, 11.588], [8.704, 1.919, 21.288], [0.872, 7.164, 22.383], [7.59, 7.171, 20.993], [6.112, 0.171, 22.376], [4.821, 8.92, 22.74], [0.508, 9.342, 13.714], [0.873, 3.663, 22.383], [2.333, 0.163, 20.982], [4.861, 3.666, 20.787], [3.926, 8.86, 19.101], [6.562, 5.232, 15.842], [3.629, 5.444, 19.135], [6.114, 3.67, 22.375], [9.373, 1.97, 19.159], [6.171, 9.892, 17.464], [7.261, 5.421, 22.805], [3.456, 1.932, 19.073], [2.336, 3.666, 20.985], [10.077, 8.919, 22.76], [7.63, 8.985, 16.528], [3.704, 3.71, 17.122], [2.023, 1.912, 22.8], [0.983, 9.011, 18.605], [6.114, 7.171, 22.372], [6.121, 5.209, 18.668], [0.454, 7.345, 13.719], [4.925, 7.062, 18.656], [4.931, 3.566, 18.697], [6.616, 7.47, 17.635], [3.453, 1.916, 21.268], [7.264, 1.922, 22.81], [7.586, 0.172, 20.994], [2.326, 5.324, 17.394], [7.261, 8.922, 22.806], [3.452, 5.418, 21.268], [4.933, 0.282, 18.601], [2.333, 7.166, 20.981], [8.704, 8.922, 21.286], [9.031, 7.192, 16.887], [0.866, 5.478, 18.907], [0.818, 0.788, 17.178], [4.86, 0.169, 20.787], [10.081, 1.913, 22.756], [10.112, 0.159, 20.801], [10.295, 7.268, 18.648], [7.611, 5.716, 17.412], [4.514, 10.293, 14.078], [2.661, 6.994, 14.265], [1.697, 3.599, 12.607], [3.088, 4.005, 14.208], [0.01, 7.539, 10.815], [4.428, 7.695, 13.693], [9.823, 0.81, 15.786], [5.97, 8.849, 12.117], [4.893, 3.476, 14.608], [9.683, 5.98, 12.915], [0.049, 6.573, 15.5], [1.109, 7.072, 17.059], [10.177, 2.534, 14.964], [6.023, 1.988, 18.51], [4.547, 6.939, 11.841], [0.646, 2.105, 13.241]]}, "structure_after_r2SCAN": {"cell_angstrom": [10.5, 10.5, 28.0], "elements": "Si O O O O O Si O O O O O Si Si O Si O O O Si O O O Si O Si Si Si O O Si Si O Si Si Si O O O Si Si O Si O O Si O O O O O Si O Si O O O O Si O Si O Si O O O O O O O O O O O O O O O Hf Hf O O O O O Hf Hf Hf Hf O O O O O O O Hf O Hf Hf O Hf O Hf Hf O O O O O Hf O O O O O O Hf O O O Hf O O Hf Hf O Hf O O Hf O Hf Hf O Hf O O O O O O Hf Hf O Mg O Mg Mg O Mg O O Mg Mg O O O Mg Mg", "tags": "1101111100111111100001001000011101100010000010000010101010100010111001111112221212212121112122112122222122211121121221121211111222122122111222111111111111111111", "positions_angstrom": [[9.458, 0.253, 11.262], [6.158, 5.868, 10.556], [5.498, 1.942, 7.759], [6.283, 9.044, 14.745], [9.612, 0.778, 12.804], [3.41, 7.437, 10.371], [2.531, 6.515, 9.457], [2.385, 2.029, 14.7], [8.62, 5.064, 6.659], [3.021, 6.167, 7.965], [9.135, 5.434, 14.472], [7.974, 4.656, 11.485], [6.444, 9.644, 10.804], [6.327, 4.498, 11.517], [2.793, 5.719, 12.603], [5.832, 4.384, 14.362], [7.961, 10.169, 11.015], [2.45, 4.68, 5.756], [6.457, 4.384, 7.988], [3.416, 8.642, 6.22], [3.221, 0.674, 7.399], [8.398, 5.918, 9.091], [1.993, 8.897, 7.016], [6.089, 3.212, 6.937], [8.334, 4.217, 16.597], [8.752, 9.887, 7.281], [2.376, 6.126, 6.451], [6.188, 8.374, 7.771], [5.011, 3.895, 5.933], [3.688, 1.793, 9.859], [1.705, 4.975, 11.627], [4.735, 1.826, 11.092], [9.232, 0.253, 5.982], [7.818, 6.074, 10.571], [8.672, 3.968, 14.978], [0.744, 7.982, 7.543], [3.233, 3.182, 7.752], [9.786, 8.64, 7.454], [1.06, 7.428, 9.094], [7.53, 5.58, 7.775], [8.826, 3.444, 6.56], [0.48, 1.343, 7.599], [0.002, 1.269, 6.04], [3.533, 9.895, 5.19], [2.34, 5.023, 10.11], [3.462, 3.5, 6.152], [7.404, 2.807, 6.089], [4.726, 8.61, 7.154], [8.807, 0.345, 8.601], [3.287, 2.171, 5.246], [1.721, 5.453, 15.098], [3.953, 1.818, 8.301], [-0.031, 9.482, 11.266], [2.821, 0.724, 5.793], [3.9, 1.942, 12.443], [9.991, 2.781, 5.633], [5.726, 3.131, 10.986], [9.069, 2.975, 8.102], [5.104, 9.038, 13.643], [6.768, 6.92, 7.353], [9.789, 1.638, 8.66], [0.836, 6.633, 6.613], [3.117, 1.03, 13.564], [7.237, 9.408, 7.107], [5.595, 0.515, 10.798], [10.002, 1.525, 10.289], [0.536, 3.613, 17.232], [3.229, 7.18, 5.539], [1.272, 0.677, 5.279], [8.555, 7.206, 11.376], [5.688, 5.104, 12.846], [6.273, 8.743, 9.412], [8.159, 5.645, 18.817], [1.77, 8.966, 14.898], [8.239, 9.092, 18.77], [9.354, 5.611, 22.439], [1.297, 5.617, 22.478], [6.865, 3.868, 20.67], [1.864, 2.097, 16.739], [0.149, 0.361, 22.059], [8.124, 0.297, 16.706], [9.391, 3.86, 20.482], [1.298, 9.11, 22.479], [2.867, 0.305, 16.859], [4.098, 5.623, 22.42], [9.372, 0.312, 18.264], [2.729, 9.115, 20.944], [9.444, 4.004, 18.356], [1.818, 8.978, 16.898], [3.004, 7.289, 16.819], [4.1, 2.122, 22.422], [9.511, 9.411, 14.8], [9.391, 7.362, 20.482], [4.14, 7.367, 20.462], [1.746, 0.474, 12.915], [7.246, 3.537, 14.274], [7.982, 5.618, 20.966], [0.306, 5.719, 11.333], [7.981, 2.118, 20.966], [0.149, 7.363, 22.061], [6.867, 7.37, 20.671], [5.39, 0.371, 22.054], [4.098, 9.12, 22.418], [0.405, 9.442, 13.448], [0.15, 3.862, 22.061], [1.611, 0.363, 20.661], [4.138, 3.866, 20.466], [3.158, 9.024, 18.774], [6.109, 5.579, 15.39], [2.925, 5.612, 18.824], [5.391, 3.869, 22.054], [8.681, 2.156, 18.826], [5.601, 10.009, 17.553], [6.538, 5.62, 22.483], [2.723, 2.125, 18.772], [1.613, 3.866, 20.664], [9.354, 9.119, 22.438], [7.021, 9.144, 16.58], [3.017, 3.858, 16.806], [1.3, 2.112, 22.478], [0.296, 9.21, 18.325], [5.391, 7.37, 22.051], [5.414, 5.332, 18.264], [0.256, 7.473, 13.279], [4.226, 7.215, 18.367], [4.212, 3.744, 18.38], [5.951, 7.585, 17.455], [2.73, 2.115, 20.947], [6.541, 2.122, 22.488], [6.863, 0.372, 20.672], [1.641, 5.492, 17.047], [6.538, 9.122, 22.484], [2.729, 5.618, 20.946], [4.227, 0.493, 18.356], [1.61, 7.365, 20.659], [7.981, 9.121, 20.965], [8.357, 7.402, 16.662], [0.157, 5.696, 18.56], [0.203, 0.924, 16.804], [4.138, 0.368, 20.465], [9.358, 2.112, 22.435], [9.389, 0.359, 20.479], [9.657, 7.476, 18.335], [6.962, 5.88, 17.112], [4.243, 10.416, 13.9], [2.303, 7.069, 14.121], [1.472, 3.602, 12.433], [2.757, 4.109, 14.076], [-0.031, 7.606, 10.831], [4.118, 7.78, 13.613], [9.222, 0.839, 15.208], [5.827, 8.853, 12.106], [4.538, 3.562, 14.574], [9.51, 5.941, 12.695], [-0.778, 7.335, 15.148], [0.461, 7.306, 16.697], [9.693, 2.743, 14.681], [5.309, 2.178, 18.206], [4.375, 6.794, 11.926], [0.466, 2.182, 13.154]]}, "notes_on_the_results": {"known_limit": "The melt's height was fixed by an assumed volume for each oxide, mostly near its crystal's, so the added thickness largely repeats that input, and says little about which volumes suit a glass. Also, the blank's own HfO₂ opens about two Si–O–Si bridges a cell, and leaves about four more oxygens on one Si, so a gain in bridges against the blank needn't mean that a layer makes any. "}, "run_times": ["melt and quench of 2 cells with the learned potential PET-MAD, 64 runs (160 atoms): 1,959 to 4,689 s each on 4 vCPUs (AMD EPYC, Intel Xeon).", "r²SCAN relaxation, 128 runs (160 atoms): 95 to 532 s each on 16 vCPUs (AMD EPYC, Intel Xeon).", "HSE06 single point, 4 runs (160 atoms): 400 to 609 s each on 16 vCPUs (AMD EPYC, Intel Xeon)."]}